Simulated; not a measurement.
{"formula": "RbAgPuTe2S", "space_group": "P2_1/m", "property": "altermagnetism and spin splitting", "method": {"name": "r²SCAN+rVV10", "program": "dft", "known_error": "Its classing of a given order agreed with a second analysis for all 137 antiferromagnets in our tests, so it is as sure as the calculated order and structure."}, "notes": ["These values belong to the calculated collinear order, which may well not be the real one, and another order would have others.", "The values leave out spin–orbit coupling.", "The remaining notes are on the crystal's structure and ground state.", "A partly filled 5f shell has several states in r²SCAN, and a calculation can end in one that is up to 0.1 eV per atom above the lowest, with another gap and another ranking of the magnetic orders. In our tests, r²SCAN's volumes for metals with moments on plutonium ran from 6% too small to 10% too large.", "The moments on plutonium are the spins alone, without the orbital moment, which opposes the spin and is usually as large or larger. The real moments on plutonium, and their order, may be quite different, and in many such metals they vanish. With five 5f electrons plutonium's real moment is about 1 μB at most, and with six it is zero, so a larger spin here doesn't mean a larger real moment.", "DFT can miss strong correlation in the 5f bands of plutonium, so the real states at the Fermi level may be quite different.", "r²SCAN+rVV10 can give a metal moments that are too large, or that the real one lacks, and can choose the wrong order."], "caution": "The crystal's structure or ground state is in some doubt; see the notes after the results.", "structure": {"cell": {"a": 8.958, "b": 4.239, "c": 10.544, "beta": 110.3}, "sites": [["Rb", "2e", 0.2364, 0.25, 0.2398], ["Ag", "2e", 0.4225, 0.25, 0.9038], ["Pu", "2e", 0.8299, 0.25, 0.3568], ["Te", "2e", 0.4121, 0.25, 0.6335], ["Te", "2e", 0.7605, 0.25, 0.0487], ["S", "2e", 0.971, 0.25, 0.6304]], "relaxed_in": "r²SCAN+rVV10", "starting_structure": "a calculated one from the Open Quantum Materials Database"}, "values": {"is_altermagnet": false, "largest_spin_moment_within_a_sphere_μB": 4.38}, "ground_state": {"method": "r²SCAN+rVV10", "program": "dft", "energy_above_hull_meV_per_atom": 38, "magnetic_order": "antiferromagnetic", "kind_of_order_is_decided_in_this_method": false}, "notes_on_the_results": {"notes": ["In the calculated order, spins are parallel out to 7.24 Å, and opposed in all of the Pu–Pu pairs at 7.81 Å and in all at 8.07 Å. The real crystal's pattern can be another.", "It isn't an altermagnet, since a translation takes one spin's atoms to the other's, which makes the two spins' bands the same at every k-point. None of the orders that were searched is one.", "The remaining notes are on the crystal's structure and ground state.", "The magnetic order is undecided, since the lowest states are too close to rank with confidence."]}}